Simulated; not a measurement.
{"formula": "Ge2Sb2Te5", "space_group": "P-3m1", "property": "core-level shift in X-ray photoemission", "of": {"line": "Te 3d", "reference": "NiTe₂, in space group 164"}, "method": {"name": "r²SCAN without spin–orbit coupling, with a core electron taken out of one atom in a supercell of 81 atoms, and the valence electrons relaxed (ΔSCF). Our own script subtracts the reference crystal's result", "program": "VASP 6.6.1, with our DFT code and pydefect 0.10.1 for a charged supercell's images", "known_error": "In our tests on 31 lines of mostly covalent crystals with a gap and no oxygen or halogen, it missed the measured shifts by 0.3 eV on average, usually too high, and by about 0.9 in diamond, AlN and ZnS, while in ionic oxides most shifts were about 1 eV too high."}, "notes": ["The hole leaves the supercell charged. The screening part includes a correction of +0.03 eV for its periodic images, with the electrons' permittivity of 34.0 to 55.4 that our DFT code gives in r²SCAN.", "Counted from the valence band's top, as the known error's measurements of such crystals are too, a shift tells as much of that top as of the atom's charge. Counted from the Fermi level, as most spectra are, the line would lie higher by up to that top's real distance from the conduction band. The top is r²SCAN's, whose error differs between kinds of state, so a small shift between two crystals with unlike tops may be the functional's.", "If the valence band's top is mainly of the p states of Te, spin–orbit coupling would raise it, and the shift with it, by tenths of an eV.", "The sites of Te are numbered as the structure lists them, and a value without a site is the mean over its atoms.", "A positive shift is a higher binding energy than the reference's. The initial-state part is from the level's depth in the ground state, and the screening part is positive where the hole is screened less well than in the reference. Satellites, vibrations and surfaces are left out.", "The level's depth is from the crystal's own cell, and the screening part from two runs of the supercell with the same settings, with the hole and without. There the hole's atom is a species of its own, and the others may have softer PAW files.", "The reference was calculated at its measured structure.", "The remaining notes are on the crystal's structure and ground state.", "A crystal with this formula and space group has been made, but this one began from another, predicted structure, and needn't have the same arrangement of atoms.", "Without spin–orbit coupling, a narrow gap in r²SCAN+rVV10 of a compound of Sb, Te, Hg or Tl can be too wide as well as too narrow.", "With spin–orbit coupling a gap in r²SCAN+rVV10 is usually too narrow, so it needn't be nearer the real one than the gap without."], "structure": {"cell": {"a": 4.246, "c": 17.214}, "sites": [["Ge", "2d", "1/3", "2/3", 0.0993], ["Sb", "2c", 0, 0, 0.3134], ["Te", "1a", 0, 0, 0], ["Te", "2d", "1/3", "2/3", 0.4126], ["Te", "2d", "1/3", "2/3", 0.8038]], "relaxed_in": "r²SCAN+rVV10", "starting_structure": "a calculated one from the Materials Project"}, "values": {"binding_energy_from_the_valence_band_top_eV": 572.62, "binding_energy_shift_eV": 0.0, "initial_state_part_eV": -0.28, "screening_part_eV": 0.28, "binding_energy_from_the_valence_band_top_by_site_eV": {"Te1": 572.57, "Te2": 572.68, "Te3": 572.59}, "binding_energy_shift_by_site_eV": {"Te1": -0.05, "Te2": 0.06, "Te3": -0.03}, "initial_state_part_by_site_eV": {"Te1": -0.39, "Te2": -0.15, "Te3": -0.35}, "screening_part_by_site_eV": {"Te1": 0.34, "Te2": 0.2, "Te3": 0.32}, "counted_from": "the valence band's top", "reference_counted_from": "the Fermi level"}, "ground_state": {"method": "r²SCAN+rVV10", "program": "our DFT code", "energy_above_hull_meV_per_atom": 17, "magnetic_order": "none"}, "run_times": {"this_property": ["Our DFT code, r²SCAN DFPT permittivity and Born charges with their ground state (9 atoms, 144 k-points, 2,304-point k-mesh for the density and further k-points of its own for the field's response): 6.0 min on 16 vCPUs (AMD EPYC).", "pydefect, image-charge correction: 2 s on 4 vCPUs (Intel Xeon).", "Its runs, timed or not, include those on its reference."]}}